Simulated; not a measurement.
{"formula": "KYTe2", "space_group": "R-3m", "property": "band gap", "method": {"name": "HSE06, without phonons or spin–orbit coupling, but for the values that name the coupling", "program": "dft", "known_error": "In our tests on 150 semiconductors to which it gave 1 to 4 eV, HSE06 missed the measured gap by 0.3 eV on average, and was up to about 1 eV too narrow in ionic ones."}, "notes": ["The change that spin–orbit coupling makes to the gap is from HSE06 made self-consistent with it.", "In our tests on 16 gaps under 4 eV, HSE06 with the coupling was 0.2 eV narrower than measured on average, and it can be 1 eV narrower in an ionic crystal.", "Coordinates of k are in the reciprocal axes of the conventional cell."], "structure": {"cell": {"a": 4.464, "c": 24.301}, "sites": [["K", "3a", 0, 0, 0], ["Y", "3b", 0, 0, 0.5], ["Te", "6c", 0, 0, 0.2373]], "relaxed_in": "r²SCAN+rVV10", "starting_structure": "a calculated one from the Materials Project"}, "values": {"band_gap_eV": 1.97, "gap_type": "indirect", "valence_top_at": "Γ", "conduction_bottom_at": "zone-boundary point k = (0, 0.5, 1)", "least_direct_gap_eV": 3.02, "least_direct_gap_at": "Γ", "band_gap_with_spin_orbit_eV": 1.66, "least_direct_gap_with_spin_orbit_eV": 2.69}, "ground_state": {"method": "r²SCAN+rVV10", "program": "dft", "energy_above_hull_meV_per_atom": 0, "band_gap_eV": 1.6, "band_gap_with_spin_orbit_eV": 1.31, "magnetic_order": "none"}, "run_times": {"this_property": ["HSE06 single point with band energies (4 atoms, 64 k-points, bands at 2 k-points): 10 s on 16 vCPUs (AMD EPYC).", "HSE06 single point (4 atoms, 32 k-points): 5 s on 16 vCPUs (AMD EPYC).", "HSE06+SOC single point (4 atoms, 32 k-points): 19 s on 16 vCPUs (AMD EPYC).", "Together these used 9.1 vCPU-minutes."]}}